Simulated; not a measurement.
{"formula": "Mn2Co2NiRhGa2", "space_group": "P-4m2", "property": "optical response and colour of a metal", "method": {"name": "r²SCAN", "program": "dft", "known_error": "In our tests on 21 metals, its reflectance near 633 nm missed the measured one by 4 percentage points in the median, but by 19 to 28 in copper, TiN and AuAl₂, and in an earlier test by 38 in VN."}, "notes": ["The spectrum is that of independent particles, without local fields or spin–orbit coupling. The free electrons' damping isn't calculated, but taken as 0.1 eV. The transitions between bands are smeared by 0.1 eV, and their lifetimes, which would smooth peaks and dips, are left out.", "A reflectance is a flat surface's at normal incidence, and the colour is that of its mirror reflection in daylight. They and ε are means over polarisations. The film is free-standing and has that mean ε, and the sunlight is AM1.5G. The sphere is far smaller than the wavelength, and a value for a range is a mean over photon energy. The dip is the lowest clear local minimum from 390 to 750 nm, and its place is only rough.", "These are the figures of the magnetic order that is given, and can change much with that order. The plasma energy and colour can be far off if the moments are false.", "The lowest plasmon is taken as the first energy at which ε₁ rises through zero with an ε₂ under 2, or under 5 if that zero is sharp. The strongest peak of energy loss can lie far higher. Over 8 eV ε₁ often grazes zero, so the plasmon can be many eV wide, and another zero could have counted. Its energy hasn't been tested against measurement.", "The remaining notes are on the crystal's structure and ground state.", "r²SCAN puts the magnetic metals Cr, Fe and Co too low in energy beside many of their compounds, so one that has been made can seem unstable, most of all where that element is among its competing phases.", "r²SCAN can give a metal moments that are too large, or that the real one lacks, and can choose the wrong order."], "values": {"unscreened_plasma_energy_of_free_electrons_eV": 4.2, "polarisation_of_plasmon_and_onset": "none, as they are those of the mean ε", "lowest_plasmon_eV": 15.34, "interband_onset_eV": null, "reflectance_percent": {"450 nm": 47, "550 nm": 53, "633 nm": 51, "650 nm": 50}, "permittivity_at_633_nm": {"ε1": 9.9, "ε2": 23}, "dip_in_reflectance": {"wavelength_nm": 460, "reflectance_percent": 46}, "interband_ε2": {"0.5 eV": 41, "0.75 eV": 24, "1 eV": 19, "1.25 eV": 16, "1.5 eV": 15, "2 eV": 23, "3 eV": 16, "5 eV": 7.9}, "colour_CIELAB": {"L*": 77, "a*": -1, "b*": 5, "C*": 5}, "sunlight_absorbed_by_an_opaque_piece_percent": 48, "daylight_through_a_10_nm_film_percent": 21, "width_of_hyperbolic_range_eV": 0.0, "absorption_of_a_small_sphere_in_water_um2_per_um3": {"400 to 700 nm": 12, "700 to 1350 nm": 6.4}, "mean_interband_ε2_from_800_to_2500_nm": 21}, "structure": {"cell": {"a": 4.105, "c": 5.828}, "sites": [["Mn", "2g", 0, 0.5, 0.2428], ["Co", "1a", 0, 0, 0], ["Co", "1c", 0.5, 0.5, 0.5], ["Ni", "1b", 0.5, 0.5, 0], ["Rh", "1d", 0, 0, 0.5], ["Ga", "2g", 0, 0.5, 0.7564]], "relaxed_in": "r²SCAN", "starting_structure": "a calculated one from the Open Quantum Materials Database"}, "ground_state": {"method": "r²SCAN", "program": "dft", "energy_above_hull_meV_per_atom": 25, "magnetic_order": "ferromagnetic"}, "notes_on_the_results": {"notes": ["The mean ε₁ first rises through zero at 1.15 eV, but with an ε₂ of 18 that is too damped to count as a plasmon. The lowest zero that is sharp, or has little loss, is the plasmon at 15.34 eV.", "Up to 8 eV, the mean ε₂ of the transitions between bands has a local peak of 23 at 2.1 eV. It is already over 1 at 0.3 eV, the lowest energy that is looked at, so no onset is given. A clear window, in which it stays under 1 just above the plasmon, is looked for only where the plasmon lies under 5 eV.", "Between 0.5 and 5 eV, a small sphere of it in water absorbs with its most prominent peak at 1.35 eV, where its cross-section for each volume is 7.3 μm² per μm³ and ε is 4.3 + 16i for the polarisation that absorbs most. By 5 eV that cross-section has risen further, to 63. The sphere's plasmon needs ε₁ near −3.5 and a small ε₂.", "From 6.06 eV to 6.51 eV, ε₁ is negative for one polarisation and positive for another, and that is the widest of several such stretches. But to count as hyperbolic it has to be larger in size than ε₂ in both, and no such range is 0.05 eV wide. Within that stretch it comes nearest at 6.20 eV, where ε is 0.21 + 6.1i across c and −0.23 + 6.4i along c."]}, "run_times": {"this_property": ["r²SCAN single point with independent-particle optics (8 atoms, 864 k-points, 134 bands, k·p interpolation between the k-points, spin-polarised): 5.3 min on 4 vCPUs (AMD EPYC)."]}}